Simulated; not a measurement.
{"formula": "VPt5", "space_group": "Cmmm", "property": "magnetic moments under pressure", "method": {"name": "r²SCAN, from cells of slightly less and more volume with the shape and atoms relaxed, at 0 K", "program": "dft", "known_error": "In our tests of r²SCAN on three strongly magnetic metals, the net moment's fall with pressure was within 12% of the measured one in two of them, but three times too small in YFe₂, and in 29 crystals whose d ln m/d ln V was 1 or more, another meta-GGA found no magnetic order in half, and typically differed by a factor of two in the rest."}, "notes": ["The values leave out spin–orbit coupling.", "The remaining notes are on the crystal's structure and ground state.", "r²SCAN can give a metal moments that are too large, or that the real one lacks, and can choose the wrong order."], "structure": {"cell": {"a": 3.863, "b": 11.816, "c": 3.925}, "sites": [["V", "2a", 0, 0, 0], ["Pt", "2c", 0.5, 0, 0.5], ["Pt", "4i", 0, 0.3412, 0], ["Pt", "4j", 0, 0.1646, 0.5]], "relaxed_in": "r²SCAN", "starting_structure": "a calculated one from the Alexandria database"}, "values": {"log_moment_slope_with_log_volume": 2.37, "hydrostatic_bulk_modulus_GPa": 256}, "ground_state": {"method": "r²SCAN", "program": "dft", "energy_above_hull_meV_per_atom": 0, "magnetic_order": "ferromagnetic"}, "notes_on_the_results": {"notes": ["With 2% less and more volume (steps of 0.02 in ln V), and the shape and atoms relaxed, in the same magnetic order, the pressure changes by +5.39 and −4.84 GPa, which is a bulk modulus of 256 GPa. Each 1% of volume changes a by 0.32%, b by 0.35% and c by 0.33%.", "The integral of the spin density's size, which is 0.33 μB per atom, changes by −4.70% when squeezed and by +4.78% when stretched, so d ln m/d ln V is 2.37. The net moment changes by −0.029 and +0.023 μB per formula unit."]}, "run_times": {"this_property": ["r²SCAN relaxation in a fixed cell, 6 runs (6 atoms, 972 k-points, spin-polarised): from 8 s (1 step) to 33 s (3 steps) on 16 vCPUs, summing to 2.1 min."]}}